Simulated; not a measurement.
{"formula": "Zr8Te2S", "space_group": "C2/m", "property": "plasma frequency and Fermi velocity", "method": {"name": "r²SCAN", "program": "The DFT code and BoltzTraP2 26.3.1", "known_error": "In our tests on 28 metals, its plasma frequencies missed the measured ones by 13% in the median and were mostly too high, most of all in the magnets Fe and FeSn, at 1.7 and 2.6 times the measured."}, "notes": ["BoltzTraP2 interpolated the bands from 5121 irreducible k-points. The sums over the Fermi surface are at 300 K, without spin–orbit coupling. The plasma frequency is Drude's, unscreened. All electrons are taken to have one mean free path λ, which isn't calculated. Correlations that make electrons heavier are left out."], "structure": {"cell": {"a": 16.53, "b": 3.8, "c": 7.812, "beta": 95.05}, "sites": [["Zr", "4i", 0.0872, 0, 0.5161], ["Zr", "4i", 0.158, 0, 0.0356], ["Zr", "4i", 0.297, 0, 0.6478], ["Zr", "4i", 0.4883, 0, 0.7771], ["Te", "4i", 0.3238, 0, 0.2488], ["S", "2a", 0, 0, 0]], "relaxed_in": "r²SCAN", "starting_structure": "a calculated one from the Alexandria database"}, "values": {"plasma_frequency_eV": 2.4, "rms_fermi_velocity_1e5_m_per_s": 2.79, "resistivity_times_mean_free_path_1e-16_ohm_m2": 26.3, "lowest_plasma_frequency_eV": 1.9, "highest_plasma_frequency_eV": 2.73, "resistivity_times_mean_free_path_along_best_axis_1e-16_ohm_m2": 21.7, "resistivity_times_mean_free_path_along_worst_axis_1e-16_ohm_m2": 37.2}, "ground_state": {"method": "r²SCAN", "program": "dft", "energy_above_hull_meV_per_atom": 40, "magnetic_order": "none"}, "notes_on_the_results": {"notes": ["The plasma frequency is 2.73 eV along a, 2.48 along b and 1.90 normal to the ab plane, with a root mean square of 2.40. On their own k-mesh, these sums have 0.63 states per eV and atom at the Fermi level.", "The resistivity times λ is 21.7 × 10⁻¹⁶ Ω m² along a, 24.3 along b and 37.2 normal to the ab plane, with a harmonic mean of 26.3."]}, "run_times": {"this_property": ["r²SCAN single point with band energies, 11 runs (11 atoms, 200 k-points): from 11 s (bands at 85 k-points) to 67 s (bands at 1,707 k-points) on 16 vCPUs (AMD EPYC), summing to 6.2 min.", "BoltzTraP2, band interpolation and Boltzmann transport, 4 runs (11 atoms): from 3 s (7 bands, 85 irreducible k-points) to 15 s (9 bands, 1,825 irreducible k-points) on 4 vCPUs (Intel Xeon), summing to 24 s.", "BoltzTraP2, band interpolation and Boltzmann transport (11 atoms, 9 bands, 5,121 irreducible k-points): 69 s on 32 vCPUs (AMD EPYC).", "Together these used 2.3 vCPU-hours."]}}